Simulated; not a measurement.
{"series": "Defects on O's site in MgO, at a charge of −1, as scatterers of heat", "what_changes": "the guest", "about": "These values are gathered from the members' own records, and the series may have further members that aren't given here. A pair of members is compared in the methods that have both. The methods disagree on it if two put it in opposite orders, each by more than any stated margin, and it's otherwise too close to tell if one is within that margin. Signs are counted likewise. A percentage is null where the mean size is within the margin. Agreement between methods doesn't show that they're right.", "quantities": [{"quantity": "the thermal resistivity that 1e20 defects per cm³ add at 300 K, in m K/kW", "methods_and_checks": ["Each value is from VASP's force constants in that method, our T-matrix for one defect, and phono3py's Boltzmann equation, with our own sum over the three lowest branches. HSE06 and PBEsol take part of their force constants from r²SCAN, so the three aren't independent. Scattering by free carriers is left out, and for dopants that give them the measured added resistivity is typically four times r²SCAN's. For other impurities r²SCAN's is typically off by a factor of 1.6, either way. Both missed our pass mark of 1.5. Defects nearly always lower the conductivity, so the tally of signs says little here."], "members": [{"member": "N", "r²SCAN": 1.1, "HSE06": 1.14, "PBEsol": 1.26}, {"member": "P", "r²SCAN": 8.55, "HSE06": 8.45, "PBEsol": 9.13}, {"member": "As", "r²SCAN": 10.9, "HSE06": 10.9, "PBEsol": 11.6}], "agreement": {"all methods": {"on_each_member's_sign": {"agree": 3, "disagree": 0}, "on_each_pair's_order": {"agree": 3, "disagree": 0}}, "HSE06 against r²SCAN": {"on_each_member's_sign": {"agree": 3, "disagree": 0}, "on_each_pair's_order": {"agree": 3, "disagree": 0}, "mean_difference": -0.02, "mean_absolute_difference_as_percent_of_the_mean_size": 0.7, "mean_absolute_difference_in_changes_between_members_as_percent_of_their_mean_size": 1.4}, "PBEsol against r²SCAN": {"on_each_member's_sign": {"agree": 3, "disagree": 0}, "on_each_pair's_order": {"agree": 3, "disagree": 0}, "mean_difference": 0.48, "mean_absolute_difference_as_percent_of_the_mean_size": 7.0, "mean_absolute_difference_in_changes_between_members_as_percent_of_their_mean_size": 5.5}}}, {"quantity": "the fall in the conductivity, as a mean over directions, at 300 K with 1e20 defects per cm³, in per cent", "methods_and_checks": ["Each value is from VASP's force constants in that method, our T-matrix for one defect, and phono3py's Boltzmann equation, with our own sum over the three lowest branches. HSE06 and PBEsol take part of their force constants from r²SCAN, so the three aren't independent. Scattering by free carriers is left out, and for dopants that give them the measured added resistivity is typically four times r²SCAN's. For other impurities r²SCAN's is typically off by a factor of 1.6, either way. Both missed our pass mark of 1.5. Defects nearly always lower the conductivity, so the tally of signs says little here."], "members": [{"member": "N", "r²SCAN": 5.2, "HSE06": 5.5, "PBEsol": 6.0}, {"member": "P", "r²SCAN": 30.1, "HSE06": 30.2, "PBEsol": 31.6}, {"member": "As", "r²SCAN": 35.5, "HSE06": 35.8, "PBEsol": 37.0}], "agreement": {"margin": 1.0, "all methods": {"on_each_member's_sign": {"agree": 3, "disagree": 0}, "on_each_pair's_order": {"agree": 3, "disagree": 0}}, "HSE06 against r²SCAN": {"on_each_member's_sign": {"agree": 3, "disagree": 0}, "on_each_pair's_order": {"agree": 3, "disagree": 0}, "mean_difference": 0.233, "mean_absolute_difference_as_percent_of_the_mean_size": 1.0, "mean_absolute_difference_in_changes_between_members_as_percent_of_their_mean_size": 0.7}, "PBEsol against r²SCAN": {"on_each_member's_sign": {"agree": 3, "disagree": 0}, "on_each_pair's_order": {"agree": 3, "disagree": 0}, "mean_difference": 1.27, "mean_absolute_difference_as_percent_of_the_mean_size": 5.4, "mean_absolute_difference_in_changes_between_members_as_percent_of_their_mean_size": 2.3}}}, {"quantity": "the guest's mean stiffness against being moved alone, as a change in per cent from that of the atom that it replaces", "methods_and_checks": ["Each value is from VASP's force constants in that method, our T-matrix for one defect, and phono3py's Boltzmann equation, with our own sum over the three lowest branches. HSE06 and PBEsol take part of their force constants from r²SCAN, so the three aren't independent. Scattering by free carriers is left out, and for dopants that give them the measured added resistivity is typically four times r²SCAN's. For other impurities r²SCAN's is typically off by a factor of 1.6, either way. Both missed our pass mark of 1.5."], "members": [{"member": "N", "r²SCAN": 54.0, "HSE06": 55.0, "PBEsol": 55.0}, {"member": "P", "r²SCAN": 99.0, "HSE06": 91.0, "PBEsol": 94.0}, {"member": "As", "r²SCAN": 104.0, "HSE06": 101.0, "PBEsol": 104.0}], "agreement": {"margin": 2.0, "all methods": {"on_each_member's_sign": {"agree": 3, "disagree": 0}, "on_each_pair's_order": {"agree": 3, "disagree": 0}}, "HSE06 against r²SCAN": {"on_each_member's_sign": {"agree": 3, "disagree": 0}, "on_each_pair's_order": {"agree": 3, "disagree": 0}, "mean_difference": -3.33, "mean_absolute_difference_as_percent_of_the_mean_size": 4.7, "mean_absolute_difference_in_changes_between_members_as_percent_of_their_mean_size": 18.0}, "PBEsol against r²SCAN": {"on_each_member's_sign": {"agree": 3, "disagree": 0}, "on_each_pair's_order": {"agree": 3, "disagree": 0}, "mean_difference": -1.33, "mean_absolute_difference_as_percent_of_the_mean_size": 2.3, "mean_absolute_difference_in_changes_between_members_as_percent_of_their_mean_size": 12.0}}}]}